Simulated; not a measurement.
{"formula": "Sb2Se3", "space_group": "Pnma", "property": "the band gap as a Kohn–Sham gap plus an explicit derivative discontinuity", "method": {"name": "the GLLB-SC potential, starting from the crystal as relaxed in r²SCAN+rVV10", "program": "GPAW 26.7.0", "run_in": "GLLB-SC", "in_general": "Kuisma and colleagues' potential (2010) models exact exchange, and jumps when an electron is added. It runs self-consistently on the ground state's structure, in any antiferromagnetic order, without spin–orbit coupling. Against measured gaps (Tran and Blaha's list, 2017), at measured cells, ours err by 0.35 eV without bias for 29 common s–p semiconductors. They average 0.8 eV too high for 19 wide-gap insulators, and 0.9 too low for four copper(I) compounds. GPAW gives the levels and the discontinuity, and our own scripts find the band edges. Any check in JDFTx uses pseudopotentials from an atomic solver of our own, since it can't read GPAW's files."}, "values": {"band_gap_in_GLLB-SC_in_eV": 1.66, "excess_of_the_least_direct_gap_over_the_band_gap_in_GLLB-SC_in_eV": 0.03}, "structure": {"cell": {"a": 12.01, "b": 3.989, "c": 11.599}, "sites": [["Sb", "4c", 0.0302, 0.25, 0.1708], ["Sb", "4c", 0.3551, 0.25, 0.9615], ["Se", "4c", 0.053, 0.25, 0.6287], ["Se", "4c", 0.2105, 0.25, 0.306], ["Se", "4c", 0.372, 0.25, 0.5541]], "relaxed_in": "r²SCAN+rVV10", "starting_structure": "a measured one from the Crystallography Open Database"}, "notes_on_the_results": {"notes": ["Band gap in GLLB-SC, by GPAW, on the structure that r²SCAN+rVV10 gave: 1.66 eV, indirect, from a point near k = (0, 0, 0.18) to a point near k = (0, 0, 0.33). At their nearest, the two edges' k-points lie 0.08 Å⁻¹ apart. The least direct gap is 1.69 eV, at a point near k = (0, 0, 0.22). Here k is in the reciprocal axes of the conventional cell.", "The Kohn–Sham levels lie 1.16 eV apart, and the derivative discontinuity raises the empty ones by 0.50 eV.", "Band gap in r²SCAN+rVV10 itself, by our DFT code in the ground state: 1.11 eV, indirect, from a point near k = (0, 0, 0.18) to a point near k = (0, 0, 0.33)."]}, "run_times": {"this_calculation": ["GPAW, GLLB-SC ground state and band-edge search (20 atoms, 20 k-points): 25 min on 16 vCPUs (Intel Xeon)."]}}